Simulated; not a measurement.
{"property": "binding energies and charge levels of a defect pair", "host": "α-Al₂O₃", "formula": "Al2O3", "space_group": "R-3c", "defect": "Zn on a site of Al next to Zn on a site of Al", "symbol": "Zn_Al–Zn_Al", "method": "The defects' values and the gaps are calculated by DFT, and not measured. The main ones are the hybrid HSE06's, with PBE0's and r²SCAN's beside them where those were obtained. The program is the DFT code, a plane-wave PAW code, at 420 eV, with one mean-value k-point in each supercell. In every functional the cell is held at r²SCAN's lattice, and the host's sites and the distances between them are r²SCAN's. At each charge r²SCAN relaxed many starts in the small cell (sites, bonds made or broken, spins and random moves), and the best of those in the main cell. HSE06 then relaxed the best few at the charges that might be stable, with further starts where a carrier might settle on one atom. PBE0, whose gap is wider, relaxed HSE06's lowest states again. Charged cells have Kumagai and Oba's correction (Phys. Rev. B 89, 195205), by our own code, with the static permittivity. Band edges are the perfect crystal's in the same functional, a hybrid's from a coarse mesh plus r²SCAN's change to a fine one, and they aren't shifted to the measured gap. As a check of the size, r²SCAN's lowest structures were relaxed again in the large cell. There is no spin–orbit coupling, dispersion term or vibrational energy. Each run's spin is collinear and fixed. Open shells with no net spin were tried only on dangling bonds in a covalent crystal, or where some moments had turned over by themselves. Holes on separate anions were mostly tried only with parallel spins, so their net spin is undecided.", "known_error": "Against 60 measured levels of pairs, most of them in Si and none a deep one in an oxide, this method's HSE06 missed by 0.09 eV on average and by at most 0.42, so close levels or spins may be in the wrong order, and 14 of the 60 came out metastable or at or beyond a band's edge. Against 18 measured binding energies HSE06 missed by 0.21 eV on average and by at most 0.74, nearly always binding too strongly. Other functionals' values weren't checked against measurements. Levels in wide-gap oxides and nitrides are probably less sure, since they move with the share of exact exchange. The large cell moved about 95% of r²SCAN's levels and bindings by 0.09 eV or less, though it tends to move a layered host's further. Searching 61 defects again, with three times the random moves, found a lower state in HSE06 for 5 of them, by 0.2 to 0.5 eV, and at 7 of 183 stable charges.", "definitions": "The two parts are nearest neighbours of their kinds of site, and an interstitial lies beside its partner or on an atom beside it. A binding energy is the separate parts' energy less the pair's, so it's positive where they attract. At a fixed charge the parts share it in the cheapest way that their counted states allow, which may leave a hole (h⁺) or an electron (e⁻) to the crystal. At a given Fermi level each has its own stable charge, and electrons come and go at that level. A neutral defect is the lowest of its neutral state and its charged ones with their carriers given to the crystal, at the band's edge or self-trapped. Each charge has the lowest sites, shape and spin that were found for it, so a level may join states on unlike sites. Levels are thermodynamic. Stable charges, structures and unlabelled values are HSE06's. A level at or just beyond an edge is of a localised state, and may lie inside the real gap, above all where HSE06's is too narrow. Another functional's values are for the same charges, from its own valence band, and may lie outside its own gap. They're left out where no such state was obtained in it, or its lowest isn't counted. A state isn't counted if a carrier has over 30% of its weight spread on the far half of the atoms, so shallow, hydrogen-like levels are missing, and such a donor or acceptor shows as charged across the gap. Nor is one in which the host breaks down at an extreme charge, by joining its anions with more holes than the parts bring or by further atoms leaving their sites, though most that have a milder charge's shape do count, as do most pairs with v_O at +2. Such states weren't searched in full. A state's energy is its cell's less the perfect cell's, with its electrons exchanged at the valence band's top and no reservoir for its atoms. Its nearest atoms are in Å from its middle. An atom's moment is the spin in its share of the cell, which can be a neighbour's dangling bond's. A small v is a vacancy.", "notes_with_values_in_HSE06_unless_they_name_another_method": ["Some of these results are doubtful; see the notes after them."], "band_gap_eV": {"HSE06": 8.11, "PBE0": 8.86, "r2SCAN": 7.14}, "binding_energies": {"at_fixed_charge": [{"reaction": "Zn_Al(+1) + Zn_Al(+1) → Zn_Al–Zn_Al(+2)", "binding_eV": {"HSE06": -0.1, "PBE0": -0.07, "r2SCAN": -0.27, "r2SCAN_in_the_large_cell": -0.24}}, {"reaction": "Zn_Al(0) + Zn_Al(+1) → Zn_Al–Zn_Al(+1)", "binding_eV": {"HSE06": 0.22, "PBE0": 0.24, "r2SCAN": 0.21, "r2SCAN_in_the_large_cell": 0.21}}, {"reaction": "Zn_Al(0) + Zn_Al(0) → Zn_Al–Zn_Al(0)", "binding_eV": {"HSE06": 0.24, "PBE0": 0.26, "r2SCAN": 0.19, "r2SCAN_in_the_large_cell": 0.2}}, {"reaction": "Zn_Al(-1) + Zn_Al(0) → Zn_Al–Zn_Al(-1)", "binding_eV": {"HSE06": 0.24, "PBE0": 0.25, "r2SCAN": 0.24, "r2SCAN_in_the_large_cell": 0.25}}, {"reaction": "Zn_Al(-1) + Zn_Al(-1) → Zn_Al–Zn_Al(-2)", "binding_eV": {"HSE06": -0.46, "PBE0": -0.46, "r2SCAN": -0.47, "r2SCAN_in_the_large_cell": -0.45}}], "by_fermi_level_in_HSE06": [{"fermi_level": "the valence band's top", "reaction": "Zn_Al(+1) + Zn_Al(+1) → Zn_Al–Zn_Al(+2)", "binding_eV": {"HSE06": -0.1}}, {"fermi_level": "mid-gap", "reaction": "Zn_Al(-1) + Zn_Al(-1) → Zn_Al–Zn_Al(-2)", "binding_eV": {"HSE06": -0.46}}, {"fermi_level": "the conduction band's bottom", "reaction": "Zn_Al(-1) + Zn_Al(-1) → Zn_Al–Zn_Al(-2)", "binding_eV": {"HSE06": -0.46}}], "between_neutral_defects_in_HSE06": {"binding_eV": {"HSE06": 0.24}, "with_their_carriers_in_the_crystal": []}, "further_apart_in_r2SCAN": {"charge": -2, "about": "Some pairings beyond nearest neighbours, on the nearest pair's kinds of site, each relaxed once at its spin, with no search. A negative energy means that it's bound more strongly.", "pairings": [{"sites_apart_Å": 3.85, "energy_above_the_nearest_pair_eV": {"r2SCAN": -0.21}}]}}, "stable_charges_in_HSE06": [2, 1, 0, -1, -2], "charge_transition_levels": [{"transition": "(+2/+1)", "above_valence_band_eV": {"HSE06": 0.23, "PBE0": 0.61, "r2SCAN": -0.24, "r2SCAN_in_the_large_cell": -0.2}, "below_conduction_band_in_HSE06_eV": 7.87}, {"transition": "(+1/0)", "above_valence_band_eV": {"HSE06": 0.54, "PBE0": 0.89, "r2SCAN": 0.26, "r2SCAN_in_the_large_cell": 0.27}, "below_conduction_band_in_HSE06_eV": 7.56}, {"transition": "(0/-1)", "above_valence_band_eV": {"HSE06": 1.01, "PBE0": 1.39, "r2SCAN": 0.71, "r2SCAN_in_the_large_cell": 0.72}, "below_conduction_band_in_HSE06_eV": 7.09}, {"transition": "(-1/-2)", "above_valence_band_eV": {"HSE06": 1.72, "PBE0": 2.09, "r2SCAN": 1.47, "r2SCAN_in_the_large_cell": 1.47}, "below_conduction_band_in_HSE06_eV": 6.38}], "parts_alone": {"Zn_Al": {"stable_charges_in_HSE06": [1, 0, -1], "charge_transition_levels": [{"transition": "(+1/0)", "above_valence_band_eV": {"HSE06": 0.56, "PBE0": 0.92, "r2SCAN": 0.24, "r2SCAN_in_the_large_cell": 0.25}, "below_conduction_band_in_HSE06_eV": 7.55}, {"transition": "(0/-1)", "above_valence_band_eV": {"HSE06": 1.02, "PBE0": 1.38, "r2SCAN": 0.76, "r2SCAN_in_the_large_cell": 0.77}, "below_conduction_band_in_HSE06_eV": 7.09}]}}, "states": [{"method": "HSE06", "charge": 2, "stable_for_fermi_levels_eV": [0.0, 0.23], "net_spin_μB": 4, "structure": "One Zn lies on a 6-fold site of Al, with 6 O at 1.91 to 2.30 Å. One Zn lies on a 6-fold site of Al, with 6 O at 1.90 to 2.29 Å. Those two atoms are 3.46 Å apart. Its largest moments, in μB, are 0.65 on O, 0.63 on O, 0.32 on O, 0.29 on O, 0.24 on O and 0.20 on O.", "energy_eV": {"HSE06": -5549.177}, "of_which_Kumagai_Oba_correction_eV": 0.716, "nearest_atoms": ["Zn -1.16 -0.68 1.09", "Zn 1.16 0.68 -1.09", "O 2.17 2.12 -1.83", "O -2.19 0.74 0.35", "O -1.99 -2.24 0.35", "O -0.61 0.79 -1.84", "O 1.98 -0.89 -1.84", "O 0.67 -0.60 0.37", "O -0.46 0.54 2.57", "O -0.52 -1.98 2.56", "O 0.42 1.91 0.40", "O 2.79 0.73 0.51", "O -2.82 -0.65 2.68"], "next_state_found": {"method": "HSE06", "higher_by_eV": {"HSE06": 0.05}, "net_spin_μB": 2, "structure": "One Zn lies on a 6-fold site of Al, with 6 O at 1.88 to 2.40 Å. One Zn lies on a 6-fold site of Al, with 6 O at 1.90 to 2.28 Å. Those two atoms are 3.34 Å apart. Its largest moments, in μB, are -0.70 on O, 0.67 on O, 0.65 on O, 0.28 on O, 0.28 on O and 0.18 on O. With opposed moments it may be a broken-symmetry stand-in, in which case the true spin state and the gaps to other spins may differ."}}, {"method": "HSE06", "charge": 1, "stable_for_fermi_levels_eV": [0.23, 0.54], "net_spin_μB": 3, "structure": "One Zn lies on a 6-fold site of Al, with 6 O at 1.92 to 2.14 Å. One Zn lies on a 6-fold site of Al, with 6 O at 1.92 to 2.07 Å. Those two atoms are 3.56 Å apart. Its largest moments, in μB, are 0.43 on O, 0.41 on O, 0.33 on O, 0.30 on O, 0.21 on O and 0.18 on O.", "energy_eV": {"HSE06": -5548.944}, "of_which_Kumagai_Oba_correction_eV": 0.217, "nearest_atoms": ["Zn -0.01 -1.39 -1.11", "Zn 0.01 1.39 1.11", "O 0.76 -2.97 -1.88", "O 1.74 1.49 0.29", "O -0.99 2.82 0.28", "O -1.77 -1.27 -1.87", "O 0.97 0.09 -1.87", "O -0.86 -0.24 0.36", "O 0.70 0.07 2.53", "O 0.77 2.66 2.56", "O -1.52 1.38 2.51", "O 1.46 -1.34 0.37", "O -0.74 -2.71 0.40"], "next_state_found": {"method": "HSE06", "higher_by_eV": {"HSE06": 0.05}, "net_spin_μB": 1, "structure": "One Zn lies on a 6-fold site of Al, with 6 O at 1.90 to 2.27 Å. One Zn lies on a 6-fold site of Al, with 6 O at 1.92 to 2.11 Å. Those two atoms are 3.53 Å apart. Its largest moments, in μB, are 0.62 on O, 0.37 on O, 0.24 on O, -0.19 on O, -0.18 on O and 0.18 on O."}}, {"method": "HSE06", "charge": 0, "stable_for_fermi_levels_eV": [0.54, 1.01], "net_spin_μB": 2, "structure": "One Zn lies on a 6-fold site of Al, with 6 O at 1.91 to 2.16 Å. One Zn lies on a 6-fold site of Al, with 6 O at 1.91 to 2.16 Å. Those two atoms are 2.94 Å apart. Its largest moments, in μB, are 0.60 on O and 0.60 on O.", "energy_eV": {"HSE06": -5548.4}, "of_which_Kumagai_Oba_correction_eV": 0, "nearest_atoms": ["Zn 1.24 0.71 0.33", "Zn -1.24 -0.71 -0.33", "O 2.98 0.56 1.11", "O -2.98 -0.56 -1.11", "O 0.39 2.27 1.08", "O -0.39 -2.27 -1.08", "O -0.27 0.77 -1.22", "O 0.27 -0.77 1.22", "O 1.95 -0.59 -1.15", "O -1.95 0.59 1.15", "O -1.91 -2.01 1.18", "O 1.91 2.02 -1.18"], "next_state_found": {"method": "HSE06", "higher_by_eV": {"HSE06": 0.03}, "net_spin_μB": 2, "structure": "One Zn lies on a 6-fold site of Al, with 6 O at 1.92 to 2.08 Å. One Zn lies on a 6-fold site of Al, with 6 O at 1.91 to 2.16 Å. Those two atoms are 3.59 Å apart. Its largest moments, in μB, are 0.46 on O, 0.29 on O, 0.29 on O, 0.14 on Zn, 0.14 on O and 0.13 on O."}}, {"method": "HSE06", "charge": -1, "stable_for_fermi_levels_eV": [1.01, 1.72], "net_spin_μB": 1, "structure": "One Zn lies on a 6-fold site of Al, with 6 O at 1.93 to 2.15 Å. One Zn lies on a 6-fold site of Al, with 6 O at 1.92 to 2.16 Å. Those two atoms are 3.55 Å apart. Its largest moments, in μB, are 0.48 on O and 0.13 on O.", "energy_eV": {"HSE06": -5547.386}, "of_which_Kumagai_Oba_correction_eV": 0.108, "nearest_atoms": ["Zn 0.02 -1.40 -1.09", "Zn -0.02 1.40 1.09", "O 0.77 2.98 1.84", "O 1.79 -1.50 -0.33", "O -1.02 -2.85 -0.32", "O 0.98 -0.11 1.82", "O -1.81 1.25 1.84", "O -0.86 0.22 -0.40", "O 0.77 -2.67 -2.60", "O -0.75 2.70 -0.44", "O -1.53 -1.37 -2.58", "O 0.72 -0.04 -2.61", "O 1.50 1.35 -0.45"], "next_state_found": {"method": "HSE06", "higher_by_eV": {"HSE06": 0.15}, "net_spin_μB": 1, "structure": "One Zn lies on a 6-fold site of Al, with 6 O at 1.93 to 2.17 Å. One Zn lies on a 6-fold site of Al, with 6 O at 1.93 to 2.17 Å. Those two atoms are 2.87 Å apart. Its largest moments, in μB, are 0.27 on O, 0.24 on O, 0.10 on O and 0.10 on O."}}, {"method": "HSE06", "charge": -2, "stable_for_fermi_levels_eV": [1.72, 8.11], "net_spin_μB": 0, "structure": "One Zn lies on a 6-fold site of Al, with 6 O at 1.90 to 2.23 Å. One Zn lies on a 6-fold site of Al, with 6 O at 1.90 to 2.23 Å. Those two atoms are 3.07 Å apart.", "energy_eV": {"HSE06": -5545.662}, "of_which_Kumagai_Oba_correction_eV": 0.554, "nearest_atoms": ["Zn 1.20 -0.69 -0.67", "Zn -1.20 0.69 0.67", "O 0.56 0.97 0.00", "O -1.98 -0.93 -0.04", "O 0.18 -2.18 0.04", "O -2.20 2.21 -0.04", "O 3.01 -0.80 0.04", "O 1.98 -1.98 -2.24", "O -2.70 0.72 2.24", "O -0.33 -0.70 -2.23", "O -0.44 -0.63 2.23", "O 1.96 0.66 -2.26", "O -0.41 2.02 2.27"], "next_state_found": {"method": "HSE06", "higher_by_eV": {"HSE06": 0.06}, "net_spin_μB": 0, "structure": "One Zn lies on a 6-fold site of Al, with 6 O at 1.91 to 2.24 Å. One Zn lies on a 6-fold site of Al, with 6 O at 1.91 to 2.24 Å. Those two atoms are 2.77 Å apart."}}], "search": {"charges_tried": [-4, -3, -2, -1, 0, 1, 2], "r2SCAN_relaxations_in_the_small_cell": 389, "r2SCAN_relaxations_in_the_main_cell": 39, "HSE06_relaxations": 35}, "host_crystal": {"lattice": "relaxed in r²SCAN", "primitive_cell_Å": ["-4.7587 0.0000 0.0000", "2.3794 -4.1212 0.0000", "-2.3794 1.3737 4.3315"], "atoms_Å": ["Al -4.7587 0.0000 1.9243", "Al 0.0000 -2.7474 2.4072", "Al -2.3794 -1.3737 0.2415", "Al -2.3794 -1.3737 4.0901", "O -3.3008 0.0000 3.2487", "O -1.4579 -2.7474 1.0829", "O -3.1083 -2.8586 3.2487", "O -1.6504 0.1112 1.0829", "O -0.7289 -1.2626 3.2487", "O -4.0298 -1.4849 1.0829"], "static_permittivity_in_r2SCAN_xx_yy_zz": [9.3, 9.3, 11.3], "supercells": {"small": {"atoms": 80, "nearest_image_Å": 9.5}, "main": {"atoms": 190, "nearest_image_Å": 12.7, "matrix": [[-2, -3, -1], [0, 2, -1], [3, 0, -1]], "k_point": [0.23, -0.23, -0.25]}, "large": {"atoms": 380, "nearest_image_Å": 16.1}}}, "notes_on_the_results": {"notes_with_values_in_HSE06_unless_they_name_another_method": ["Zn_Al–Zn_Al(+2) has another spin within 0.1 eV, so its spin is undecided.", "Zn_Al–Zn_Al(+1) has another spin within 0.1 eV, so its spin is undecided."]}, "run_times": ["search of many r²SCAN relaxations, four at a time, in the small cell, 8 runs (80 atoms): 422 to 1,964 s each on 16 vCPUs (AMD EPYC, Intel Xeon).", "r²SCAN relaxation, in the main cell, 41 runs: 32 to 143 s each on 8 vCPUs (AMD EPYC, Intel Xeon).", "HSE06 band edges, in the primitive cell (10 atoms): 9 s on 32 vCPUs (AMD EPYC).", "r²SCAN band edges, in the primitive cell, 2 runs (10 atoms): 8 to 29 s each on 32 vCPUs (AMD EPYC).", "HSE06 relaxation, in the main cell, 36 runs: 5 to 22 s each on one H100.", "r²SCAN relaxation, in the large cell: 32 s on 32 vCPUs (AMD EPYC).", "r²SCAN relaxation, in the large cell, 5 runs: 6 to 8 s each on one H100.", "PBE0 relaxation, in the main cell, 6 runs: 5 to 25 s each on one H100.", "PBE0 band edges, in the primitive cell (10 atoms): 10 s on 32 vCPUs (AMD EPYC)."]}